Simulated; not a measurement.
{"formula": "KGeH3", "space_group": "P2_1/m", "property": "point defect", "of": {"defect": "K vacancy"}, "method": {"name": "r²SCAN supercell at one k-point, searched from several starting structures in PBEsol, corrected for its size, and set against HSE06's band edges", "program": "VASP 6.6.1, with our DFT code for the band edges and the permittivity, and pydefect 0.10.1 for the correction"}, "notes": ["Charges from +1 to −1 were calculated, in a supercell of 60 atoms whose images lie 10.7 Å apart. There, at one mean-value k-point, away from Γ, VASP relaxed eight defect structures with PBEsol, and then, with r²SCAN, the best at each charge that the defect held. A relaxation stops, often at its first step in the second functional, once it is predicted to gain under 4 meV more in the first or 8 meV in the second, and that gain is counted. One that runs out of steps may have up to 50 meV left. The size correction (after Kumagai and Oba) uses a static permittivity of 5.8 to 7.5 by axis.", "Only the nearest neighbours are listed, so longer bonds may be left out.", "The remaining notes are on the crystal's structure and ground state.", "The gap in r²SCAN is typically 20 to 30% too narrow, by our tests."], "caution": "Some of these results are doubtful; see the notes after them.", "structure": {"cell": {"a": 4.789, "b": 5.369, "c": 6.956, "beta": 110.13}, "sites": [["K", "2e", 0.1412, 0.25, 0.2529], ["Ge", "2e", 0.3817, 0.25, 0.8195], ["H", "2e", 0.7221, 0.25, 0.8363], ["H", "4f", 0.3018, 0.0346, 0.649]], "relaxed_in": "r²SCAN", "starting_structure": "a calculated one, made by putting other elements into a structure from the Materials Project or the Crystallography Open Database and relaxing it with the learned potential PET-OMat"}, "values": {"stable_charges": null, "transition_levels": null, "formation_energy_with_fermi_level_at_valence_band_top_eV": null, "formation_energy_with_fermi_level_in_mid_gap_eV": null}, "ground_state": {"method": "r²SCAN", "program": "our DFT code", "energy_above_hull_meV_per_atom": 0, "magnetic_order": "none"}, "notes_on_the_results": {"notes": ["The band edges are HSE06's, by our DFT code, 3.1 eV apart. Aligned by the mean electrostatic potential, HSE06's valence-band top lies 0.22 eV below r²SCAN's, and its conduction-band bottom 0.28 eV above r²SCAN's, whose gap is 2.61 eV with the supercell's settings. Unless it is said below, a deep level stays put while those edges move, so its depth changes by that edge's shift.", "The defect's levels aren't settled, since at a charge of +1 the whole cell rearranged. Started from the same rearrangement, the perfect supercell gains nothing that matters in PBEsol, so the rearrangement is the defect's own, and reaches too far for this cell.", "The study goes on without counting those runs of the defect, so none of the numbers below is settled. As the Fermi level rises through the gap, the defect's charge goes from +1 to 0, then −1. (+1/0) lies 1.09 eV above the valence-band top and 2.02 eV below the conduction-band bottom. (0/−1) lies 1.29 eV above the valence-band top and 1.82 eV below the conduction-band bottom: its hole traps itself on a pair of Ge that were 3.58 Å apart. That comes from the closed shell's own orbital, counted from the band edge, which avoids the self-interaction that spreads such a carrier. This level moves with that edge, so HSE06's shift is no part of its depth. A missing state could only deepen the acceptor level.", "At a charge of −1, its 9 nearest H (at first 2.84 to 2.94 Å away) move about 0.05 Å outwards. At a charge of +1, one H atom nearby moves 1.9 Å towards the site, and then has 1 Ge at 1.52 Å, while 2 other H atoms move 1.2 to 1.8 Å towards the site. At a charge of 0 the defect has the trapped hole. It is shared by two Ge, which close from 3.58 to 2.87 Å and hold 34% of its orbital each.", "Formation energy, not settled: 1.49 eV with the Fermi level in mid-gap (0.67 eV at the valence-band top and −0.07 eV at the conduction-band bottom), with a chemical potential, counted from the element at 0 K, of −0.62 eV for K, in equilibrium with elemental Ge and solid KGeH (structure by analogy). By these energies the crystal can't form from H₂ at 1000 K and 1 bar (−0.71 eV for H), so the growth that needs the least of that gas is taken, whether or not it is the best. Under the conditions that favour it least, it costs 0.13 eV more. Where the energy is below zero, the defect would form until it had moved the Fermi level.", "At a charge of 0 the defect can capture an electron from the conduction-band bottom, which frees 1.82 eV. Its luminescence isn't settled, since its levels aren't, so these numbers are only for information. The atoms then move, by 6.6 amu^½ Å in mass-weighted distance, and give 1.23 eV to phonons, so the emission peaks at 0.59 eV. Of that relaxation, 0.27 eV is the correction for the cell's size, mostly for the ions' polarisation beyond it. The motion and its forces are only those within the cell. By the forces that set off that motion, the phonons' mean energy is 78 meV, and so the Huang–Rhys factor is 16. That makes the band 0.73 eV wide at half its height in the cold, and 0.77 eV at 300 K. The two states' parabolas cross 0.07 eV up, which is the classical barrier to capture without light. Any error in HSE06's gap passes into these energies.", "At a charge of +1 and −1 at least one starting structure didn't settle, or rearranged the whole cell, and is left out.", "These further numbers aren't settled. Another state at a charge of +1 isn't counted, since the whole cell rearranged. If it is counted, then by r²SCAN's own states, at +1, 0 and −1, without the trapped one, (+1/−1) lies 1.41 eV above the valence-band top.", "Another form of this crystal is 3 meV per atom lower, so this one may be unstable to a distortion that this supercell can't hold."], "on_the_method": {"known_error": "This sort of defect wasn't checked systematically, but donors' levels deeper than 0.1 eV were 0.4 eV from measured ones on average, and anion vacancies' 0.6 eV; formation energies were 0.5 eV off for Schottky and Frenkel pairs, nearly all in halides, and a like calculation of neutral oxygen vacancies was 0.8 eV off."}}, "run_times": {"this_property": ["Our DFT code, r²SCAN single point, 2 runs (10 atoms): 7 s (60 k-points) and 13 s (216 k-points) on 4 vCPUs (Intel Xeon).", "Our DFT code, HSE06 single point (10 atoms, 60 k-points): 35 s on 16 vCPUs (Intel Xeon).", "Our DFT code, r²SCAN single point with band energies (10 atoms, 126 k-points, bands at 4 k-points): 11 s on 4 vCPUs (Intel Xeon).", "Our DFT code, r²SCAN DFPT Γ-point phonons, permittivity and Born charges with their ground state (10 atoms, 90 k-points, further k-points of its own for the field's response): 31 s on 16 vCPUs (Intel Xeon).", "pydefect, finite-size charge corrections, 17 runs: 2 to 3 s each on 4 vCPUs (Intel Xeon), summing to 35 s.", "Its runs, timed or not, include those on the perfect crystal, and any on an element, but not those behind its hull of competing phases."]}}